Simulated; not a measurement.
{"subject": "Diffusion of one Ti adatom at a B step (with a triangular microfacet) of Pd(111)", "series": ["Adatoms at a B step (with a triangular microfacet) of Pd(111), in which the adatom changes", "Ti adatoms at a B step (with a triangular microfacet) of metals' close-packed faces, in which the substrate's metal changes"], "substrate": "The cell has Pd₉₆ and one adatom, in 10.96 × 12.85 Å at 90°, and is 24.9 Å high. It was cut from the fcc crystal (a = 3.875 Å in PBEsol), with close-packed rows along x, and its lowest 48 atoms are held. The slab is the vicinal (3 3 2) face, whose straight steps have no kinks and lie only five or six rows apart. The clean slab was relaxed in each semilocal method, also from one random shake, which found nothing lower by over 0.02 eV. No other reconstruction was tried, whatever the real face does.", "method": {"PBEsol": "Plane-wave PAW in the DFT code, with a cutoff of 420 eV (the middle of a smooth one), 3 × 3 k-points centred on Γ, Gaussian smearing of 0.15 eV extrapolated to zero, and a dipole correction. Sites and saddles were run without spin, unless a test of each found a lower magnetic state. Each site and saddle is converged to 0.03 eV/Å on DFT's own forces, and each saddle's DFT curvature along its path is negative or nearly zero, unless a doubt says otherwise. Forces had an SCF tolerance of 1e-6 eV an atom, which is looser than the default. Each energy had the default, and the program's search for lower electronic states. In a magnetic slab that search keeps the order of the slab's moments.", "r²SCAN+rVV10": "Converged in the same way at its own lattice constant (+0.4%), with a cutoff of 450 eV. Its points began at PBEsol's, and it had no search of its own for other sites or paths.", "RPBE": "Converged in the same way at its own lattice constant (+2.7%), with a cutoff of 420 eV. Its points began at PBEsol's, and it had no search of its own for other sites or paths.", "search": "The learned potential PET-MAD-S v1.6.0 and then PET-OMAD-S v1.0.0, corrected to this case's 27 PBEsol points, proposed the structures. From 18 unlike places it found 4 sites and traced 4 paths between sites, and 1 exchange with one surface atom, of which DFT followed the lowest if it came within about 0.6 eV of the hops. Every energy here is DFT's, but which sites a saddle joins, and the stability of each point in other directions, rest on that corrected potential.", "left_out": "The energies have no zero-point or thermal part, and no spin–orbit coupling. The cell is neutral, and the surface has no defects but those named."}, "known_errors": ["Against 5 measured barriers along steps, r²SCAN+rVV10's median error is 35% (0.27 eV), and against 10 measured Ehrlich–Schwoebel barriers it is 0.15 eV (120% of their mean size), with 0.68 eV the worst. PBEsol's are 39% and 136%, and RPBE's 30% and 98%. Always guessing the median measured value would err by 18% and 0.05 eV (44%), so both miss our marks. It was noticed afterwards that one measured descent probably counts from a trap at the step's brink. Counted so, r²SCAN+rVV10's median error falls to 0.10 eV (85%), which still misses. Real steps have kinks, at which descent can be easier. On flat faces, mostly of metals, r²SCAN+rVV10's barriers have a median error of 26% against 87 measurements, which misses our mark of 20%.", "Against 26 measured adsorption energies of metal atoms, nearly all on metals, r²SCAN+rVV10's median error is 26% (0.53 eV; always guessing the measured median gives 15%), and it binds too strongly in 21. That misses our mark of 10%.", "A harder search from other starts, begun on another potential, was made for 7 random cases of this sort (1 slower one had not ended, and may do worse). It changed none of 27 barriers by over 0.03 eV, and 1 more had a value in only one of the searches. Rearranged structures are only met by chance, and it met one over 0.1 eV below the usual search's lowest in none of those cases.", "In 4 random cases at steps, one more layer with a finer k-mesh and more vacuum changed barriers by a mean of 0.02 eV (4% of their mean size) and at most 0.05 eV, and adsorption energies by a mean of 0.01 eV (1% or less of their mean size) and at most 0.01 eV. It changed one case's Ehrlich–Schwoebel barriers by more, from +0.09 to -0.06 eV by a hop, and from -0.07 to -0.16 by exchange. Wider terraces weren't tried. "], "meanings": "An adsorption energy is from the clean slab and the free atom, and is negative where the atom binds. The terrace's hop runs along the step, between the first and second rows behind the edge's own. A barrier for descending counts from the lowest site at the brink, or from the terrace's if the brink has none. An Ehrlich–Schwoebel barrier is the descent's saddle less that of the terrace's hop. In an exchange the adatom takes the place of an atom of the edge, and pushes it out to the step's foot. Exchange on the terrace and along the foot isn't covered, though on some (100) faces it is the terrace's easier move.", "doubts": ["Some of these results are doubtful; see the notes after them."], "energies_eV": {"barrier for hopping on the terrace": {"PBEsol": 0.138, "r²SCAN+rVV10": 0.103, "RPBE": 0.074}, "barrier for hopping along the step's foot": {"PBEsol": 0.241, "r²SCAN+rVV10": 0.301, "RPBE": 0.21}, "barrier for descending by a hop": {"PBEsol": 1.159, "r²SCAN+rVV10": 1.205, "RPBE": 1.084}, "Ehrlich–Schwoebel barrier, by a hop": {"PBEsol": 1.021, "r²SCAN+rVV10": 1.102, "RPBE": 1.01}, "barrier for descending by exchange": {"PBEsol": 0.142, "r²SCAN+rVV10": 0.14, "RPBE": 0.08}, "Ehrlich–Schwoebel barrier, by exchange": {"PBEsol": 0.003, "r²SCAN+rVV10": 0.037, "RPBE": 0.006}, "energy at the step's foot, from the terrace": {"PBEsol": -0.98, "RPBE": -0.926}, "adsorption energy at the step's foot": {"PBEsol": -7.81, "r²SCAN+rVV10": -6.821, "RPBE": -6.483}, "adsorption energy in the rearranged structure": {"PBEsol": -8.196}}, "agreement_between_methods": ["The barrier for hopping along the step's foot spans 0.091 eV among these 3 methods, or 36% of their mean size.", "The adsorption energy at the step's foot spans 1.327 eV among these 3 methods, or 19% of their mean size.", "Of descent by a hop and descent by exchange, descent by exchange is lower in PBEsol, r²SCAN+rVV10 and RPBE.", "They agree on the sign of each energy that more than one of them gives."], "rates_per_second": {"about": "At 25, 100, 250 and 400 °C, for crossing one copy of that saddle from the site that its barrier counts from, by transition-state theory with no tunnelling or recrossing. Every method takes PBEsol's prefactors, which treat the adatom alone, on a held slab, as a quantum harmonic oscillator. The prefactors haven't been checked against measurements, and an error of 0.1 eV in a barrier changes a rate 49-fold at 25 °C and 5.6-fold at 400 °C.", "hopping on the terrace": {"prefactor": "4.0e12, 4.0e12, 4.0e12, 3.9e12 (from vibrations of 5.1, 5.2 and 8.7 THz at the site, and 6.8 and 8.6 THz across the saddle)", "note": "The barrier is under 3 kT from 25 °C in RPBE, and from 250 °C in r²SCAN+rVV10, and from 400 °C in PBEsol. The motion is then no longer by separate hops, and the rate is only a scale.", "PBEsol": "1.8e10, 5.4e10, 1.9e11, 3.7e11", "r²SCAN+rVV10": "7.2e10, 1.6e11, 4.0e11, 6.7e11", "RPBE": "2.2e11, 4.0e11, 7.7e11, 1.1e12", "fastest_over_slowest": "12, 7.3, 4.1, 3"}, "hopping along the step's foot": {"prefactor": "2.1e12, 2.2e12, 2.2e12, 2.2e12 (from vibrations of 3.3, 4.9 and 7.4 THz at the site, and 7.1 and 7.6 THz across the saddle)", "PBEsol": "1.8e8, 1.2e9, 1.0e10, 3.4e10", "r²SCAN+rVV10": "1.8e7, 1.9e8, 2.7e9, 1.2e10", "RPBE": "6.1e8, 3.2e9, 2.1e10, 5.8e10", "fastest_over_slowest": "35, 17, 7.5, 4.8"}, "descending by a hop": {"prefactor": "3.4e12, 3.4e12, 3.4e12, 3.4e12 (from vibrations of 5.1, 5.2 and 8.7 THz at the site, and 8.2 and 8.3 THz across the saddle)", "PBEsol": "8.6e-8, 7.5e-4, 2.3e1, 7.1e3", "r²SCAN+rVV10": "1.4e-8, 1.8e-4, 8.3e0, 3.2e3", "RPBE": "1.6e-6, 7.7e-3, 1.2e2, 2.6e4", "fastest_over_slowest": "1.1e2, 43, 15, 8.1"}, "descending by exchange": {"prefactor": "4.0e12, 4.0e12, 4.0e12, 3.9e12 (assumed to be that for hopping on the terrace, so these rates may be tenfold off or more)", "note": "The barrier is under 3 kT from 100 °C in RPBE, and from 400 °C in PBEsol and r²SCAN+rVV10. The motion is then no longer by separate hops, and the rate is only a scale.", "PBEsol": "1.6e10, 4.8e10, 1.7e11, 3.4e11", "r²SCAN+rVV10": "1.7e10, 5.1e10, 1.8e11, 3.5e11", "RPBE": "1.8e11, 3.3e11, 6.7e11, 9.9e11", "fastest_over_slowest": "11, 6.9, 4, 2.9"}}, "sites_and_saddles_in_PBEsol": {"terrace site": {"nearest_neighbours_A": "3 Pd at 2.25", "distance_beyond_the_edge's_row_A": -3.87, "height_over_the_edge's_row_A": 1.59, "most_displaced_atom_of_the_slab": "Pd, by 0.16 Å", "adatom's_Bader_charge_e": 1.24, "adatom's_Hirshfeld_moment_muB": 0.0, "change_in_the_work_function_eV": -0.7, "atoms_around_the_adatom_A": "Ti 0.00 0.00 0.00; Pd 1.48 -0.55 -1.60; Pd -1.48 -0.55 -1.60; Pd 0.00 1.93 -1.15; Pd 0.00 -2.81 -1.97; Pd -2.74 1.81 -1.19; Pd 2.74 1.81 -1.19; Pd 0.00 0.69 -3.63"}, "saddle on the terrace": {"energy_over_the_terrace_site_eV": 0.138, "nearest_neighbours_A": "1 Pd at 2.19, 1 Pd at 2.20, 1 Pd at 2.50", "distance_beyond_the_edge's_row_A": -3.36, "height_over_the_edge's_row_A": 1.55, "most_displaced_atom_of_the_slab": "Pd, by 0.30 Å", "adatom's_Bader_charge_e": 1.25, "adatom's_Hirshfeld_moment_muB": 0.0, "change_in_the_work_function_eV": -0.66, "adatom's_rough_share_of_the_motion_along_the_path": 0.87, "atoms_around_the_adatom_A": "Ti 0.00 0.00 0.00; Pd 0.93 1.54 -1.25; Pd -0.71 -1.17 -1.73; Pd -1.87 1.24 -1.10; Pd 2.07 -0.97 -1.50; Pd 0.76 0.19 -3.66; Pd -0.58 3.69 -0.91; Pd -3.38 -1.03 -1.63; Pd 0.77 -3.35 -2.05; Pd 3.58 1.34 -1.25"}, "saddle of the descent by a hop": {"energy_over_the_terrace_site_eV": 1.159, "nearest_neighbours_A": "2 Pd at 2.13", "distance_beyond_the_edge's_row_A": 0.69, "height_over_the_edge's_row_A": 1.22, "most_displaced_atom_of_the_slab": "Pd, by 0.26 Å", "adatom's_Bader_charge_e": 1.15, "adatom's_Hirshfeld_moment_muB": 0.0, "change_in_the_work_function_eV": -0.77, "adatom's_rough_share_of_the_motion_along_the_path": 0.9, "atoms_around_the_adatom_A": "Ti 0.00 0.00 0.00; Pd 1.62 -0.45 -1.31; Pd -1.63 -0.45 -1.31; Pd 0.00 -2.64 -1.54; Pd 0.00 0.88 -3.05; Pd -1.37 -1.50 -3.71; Pd 1.37 -1.50 -3.71; Pd -2.78 -2.78 -1.63; Pd 2.78 -2.79 -1.63"}, "saddle of the descent by exchange": {"energy_over_the_terrace_site_eV": 0.142, "nearest_neighbours_A": "2 Pd at 2.20, 1 Pd at 2.57, 1 Pd at 2.64", "distance_beyond_the_edge's_row_A": -2.36, "height_over_the_edge's_row_A": 1.54, "most_displaced_atom_of_the_slab": "Pd, by 0.23 Å", "adatom's_Bader_charge_e": 1.24, "adatom's_Hirshfeld_moment_muB": 0.0, "change_in_the_work_function_eV": -0.69, "adatom's_rough_share_of_the_motion_along_the_path": 0.92, "atoms_around_the_adatom_A": "Ti 0.00 0.00 0.00; Pd 1.59 0.30 -1.49; Pd -1.59 0.30 -1.49; Pd 0.00 -1.96 -1.65; Pd 0.00 2.46 -0.94; Pd 0.00 1.54 -3.45; Pd 2.78 -2.05 -1.80; Pd -2.78 -2.05 -1.80; Pd 2.78 2.64 -1.08; Pd -2.78 2.64 -1.08"}, "site at the step's foot": {"energy_over_the_terrace_site_eV": -0.98, "nearest_neighbours_A": "1 Pd at 2.35, 2 Pd at 2.43, 2 Pd at 2.49", "distance_beyond_the_edge's_row_A": 2.26, "height_over_the_edge's_row_A": -0.28, "most_displaced_atom_of_the_slab": "Pd, by 0.20 Å", "adatom's_Bader_charge_e": 1.34, "adatom's_Hirshfeld_moment_muB": 0.0, "change_in_the_work_function_eV": -0.28, "atoms_around_the_adatom_A": "Ti 0.00 0.00 0.00; Pd 0.00 -0.97 -2.14; Pd 1.38 1.36 -1.47; Pd -1.38 1.36 -1.47; Pd 1.36 -2.09 -0.04; Pd -1.37 -2.09 -0.04; Pd 2.75 -0.90 -2.01; Pd -2.76 -0.90 -2.01; Pd 0.00 3.71 -1.19"}, "saddle along the step's foot": {"energy_over_the_terrace_site_eV": -0.739, "nearest_neighbours_A": "1 Pd at 2.26, 1 Pd at 2.28, 2 Pd at 2.40", "distance_beyond_the_edge's_row_A": 2.01, "height_over_the_edge's_row_A": -0.4, "most_displaced_atom_of_the_slab": "Pd, by 0.34 Å", "adatom's_Bader_charge_e": 1.33, "adatom's_Hirshfeld_moment_muB": 0.0, "change_in_the_work_function_eV": -0.27, "adatom's_rough_share_of_the_motion_along_the_path": 0.75, "atoms_around_the_adatom_A": "Ti 0.00 0.00 0.00; Pd 0.00 -2.24 0.32; Pd 0.00 1.73 -1.49; Pd 1.39 -0.73 -1.81; Pd -1.40 -0.73 -1.81; Pd 2.73 -2.05 0.10; Pd -2.74 -2.05 0.10; Pd 2.74 1.61 -1.42; Pd -2.74 1.61 -1.42; Pd 0.00 -3.09 -2.30; Pd 0.00 0.41 -3.94"}, "rearranged structure": {"energy_over_the_terrace_site_eV": -1.365, "nearest_neighbours_A": "1 Pd at 2.44, 1 Pd at 2.45, 1 Pd at 2.52, 1 Pd at 2.60, 1 Pd at 2.64, 1 Pd at 2.65, 1 Pd at 2.67, 1 Pd at 2.71", "distance_beyond_the_edge's_row_A": 0.02, "height_over_the_edge's_row_A": -0.17, "most_displaced_atom_of_the_slab": "Pd, by 2.44 Å, with its neighbours 1 Ti at 2.44, 1 Pd at 2.61, 1 Pd at 2.67, 1 Pd at 2.71 Å", "adatom's_Bader_charge_e": 1.42, "adatom's_Hirshfeld_moment_muB": 0.0, "change_in_the_work_function_eV": -0.16, "atoms_around_the_adatom_A": "Ti 0.00 0.00 0.00; Pd 1.04 2.11 0.63; Pd 0.00 -1.09 -2.19; Pd -1.35 1.31 -1.68; Pd 1.38 1.26 -1.81; Pd 1.35 -2.27 -0.12; Pd -2.64 0.00 0.23; Pd -1.35 -2.30 -0.12; Pd 2.70 0.01 0.22; Pd -2.73 -1.07 -2.21; Pd 2.75 -1.09 -2.22; Pd -0.02 3.63 -1.29"}}, "clean_surface": {"work_function_eV": {"PBEsol": 5.19, "r²SCAN+rVV10": 5.08, "RPBE": 4.87}, "largest_Hirshfeld_moment_of_an_atom_muB": {"PBEsol": 0.0, "r²SCAN+rVV10": 0.47, "RPBE": 0.37}}, "free_atom": {"moment_muB": {"PBEsol": 4.0, "r²SCAN+rVV10": 4.0, "RPBE": 3.7}, "note": "Each is that method's lowest state, while the real atom has 2 unpaired electrons (by ASE's table)."}, "notes_on_the_results": {"doubts": ["The search met a structure in which the atom has gone beneath the surface, or displaced or reacted with its atoms, and which is 0.39 eV lower in PBEsol. So any barriers are those of a metastable adatom. In PBEsol that structure is the exchange's end.", "At the saddle of the descent by exchange the curvature along the estimated path is +0.10 eV/Å² in RPBE, so it may be a shallow dip beside a slightly higher saddle.", "For the terrace site, saddle on the terrace, saddle of the descent by a hop, saddle of the descent by exchange, site at the step's foot, saddle along the step's foot, rearranged structure and clean slab, the program warned in PBEsol that it couldn't rule out a lower magnetic state.", "The clean slab is magnetic in r²SCAN+rVV10 (up to 0.47 μB on an atom) and RPBE (up to 0.37 μB on an atom), but not in PBEsol. That magnetism may be an error of the functional, which its values then carry."]}, "run_times": ["r²SCAN+rVV10 relaxation of a bulk metal in the DFT code (1 atoms): 9 s on 8 vCPUs (AMD EPYC).", "r²SCAN+rVV10 relaxation of a clean slab (96 atoms): 2,330 s on 16 vCPUs (Intel Xeon).", "PBEsol relaxation of a bulk metal in the DFT code (1 atoms): 7 s on 8 vCPUs (AMD EPYC).", "PBEsol relaxation of a clean slab, 2 runs (96 atoms): 336 to 835 s each on 16 vCPUs (AMD EPYC, AMD EPYC 9755).", "search for sites and paths on the learned potential PET-MAD-S v1.6.0 (97 atoms): 380 s on 8 vCPUs (Intel Xeon).", "PBEsol single points that steer the search in the DFT code, 7 runs (97 atoms): 11 to 22 s each on one H100.", "search for sites and paths on the learned potential PET-OMAD-S v1.0.0, corrected to the DFT points so far, 3 runs (97 atoms): 131 to 406 s each on 8 vCPUs (AMD EPYC, Intel Xeon).", "PBEsol points that settle a minimum, and its search for lower states, in the DFT code, 3 runs (97 atoms): 52 to 63 s each on one H100.", "PBEsol points that settle a saddle, and its search for lower states, in the DFT code, 4 runs (97 atoms): 57 to 71 s each on one H100.", "PBEsol single point of a clean slab, with the search for lower states, in the DFT code (96 atoms): 1,041 s on 16 vCPUs (AMD EPYC).", "PBEsol states of a free atom in the DFT code (1 atoms): 24 s on 8 vCPUs (AMD EPYC).", "PBEsol single points for the adatom's vibrations in the DFT code, 5 runs (97 atoms): 23 to 32 s each on one H100.", "r²SCAN+rVV10 single point of a clean slab, with the search for lower states, in the DFT code (96 atoms): 1,230 s on 16 vCPUs (AMD EPYC 9755).", "r²SCAN+rVV10 states of a free atom in the DFT code (1 atoms): 146 s on 8 vCPUs (AMD EPYC).", "r²SCAN+rVV10 points that settle a minimum, and its search for lower states, in the DFT code, 2 runs (97 atoms): 50 to 55 s each on one H100.", "r²SCAN+rVV10 points that settle a saddle, and its search for lower states, in the DFT code, 4 runs (97 atoms): 56 to 74 s each on one H100.", "RPBE relaxation of a bulk metal in the DFT code (1 atoms): 12 s on 8 vCPUs (AMD EPYC).", "RPBE relaxation of a clean slab, 2 runs (96 atoms): 258 to 980 s each on 16 vCPUs (AMD EPYC 9755).", "RPBE single point of a clean slab, with the search for lower states, in the DFT code (96 atoms): 571 s on 16 vCPUs (AMD EPYC).", "RPBE states of a free atom in the DFT code (1 atoms): 65 s on 8 vCPUs (AMD EPYC).", "RPBE points that settle a minimum, and its search for lower states, in the DFT code, 2 runs (97 atoms): 41 to 59 s each on one H100.", "RPBE points that settle a saddle, and its search for lower states, in the DFT code, 4 runs (97 atoms): 50 to 111 s each on one H100."]}